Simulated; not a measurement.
{"formula": "Gd5Y11O24", "space_group": "P1", "property": "surface energy and band edges", "of": {"face": "(0 1 -1)", "terminations": ["GdO3, with 2 Y at 0.16 Å beneath it as cut", "YO2, with O at 0.19 Å beneath it as cut"]}, "method": {"name": "r²SCAN on a slab, with HSE06 for the band edges that are marked so", "program": "dft", "known_error": "Magnets with a gap are untested, and on ten faces of other crystals ionisation energies were on average 0.8 eV too low in r²SCAN and 0.4 eV off in HSE06, and up to 1.7 and 1.1 too low."}, "notes": ["The slab was started in the crystal's magnetic order, and no other was tried at the face.", "The band edges are the crystal's own, and leave out the face's states in the gap, which either side may hold.", "The moments are sizes, for each element's outermost atoms, however deep those lie. Each is within a sphere whose radius is about 0.4 of its atom's shortest bond, so a change in that bond at the face changes the value by that alone.", "The cut breaks 11.2 Y–O (2.25 to 2.35 Å) and 3.7 Gd–O (2.28 to 2.37 Å) bonds per nm², for the two new faces together.", "The slab's two sides differ, so its energy and stress are their means, and any pair of numbers is in the order of the terminations.", "The slab's atoms weren't shaken in DFT, so any distortion that orders the orbitals at the face may have been missed. In our tests with a U on six faces whose ions have a choice of orbitals, shaking lowered two surface energies, by 12 and 23%.", "The slab is bare and stoichiometric. A learned potential (PET-OMat, with Tb for Gd) chose its cut and starting positions, from which r²SCAN relaxed it, with its middle held. A reconstruction may have been missed.", "The remaining notes are on the crystal's structure and ground state.", "The gap in r²SCAN is typically 20 to 30% too narrow, by our tests.", "r²SCAN can choose the wrong magnetic order, or give one to a crystal that really has none."], "caution": "Some of these results are doubtful; see the notes after them.", "structure": {"cell": {"a": 9.228, "b": 9.244, "c": 9.245, "alpha": 109.54, "beta": 109.39, "gamma": 109.44}, "sites": [["Gd", "1a", 0, 0, 0], ["Gd", "1a", 0.0315, 0.749, 0.2183], ["Gd", "1a", 0.3143, 0.7803, 0.0315], ["Gd", "1a", 0.7489, 0.2802, 0.9668], ["Gd", "1a", 0.8125, 0.7807, 0.5308], ["Y", "1a", 0.0319, 0.2493, 0.716], ["Y", "1a", 0.065, 0.5633, 0.5007], ["Y", "1a", 0.2503, 0.2829, 0.4686], ["Y", "1a", 0.2818, 0.0312, 0.7486], ["Y", "1a", 0.283, 0.5313, 0.2512], ["Y", "1a", 0.4971, 0.4965, 0.9981], ["Y", "1a", 0.5307, 0.8125, 0.7818], ["Y", "1a", 0.5318, 0.3134, 0.2823], ["Y", "1a", 0.5645, 0.0647, 0.4996], ["Y", "1a", 0.7793, 0.5295, 0.7479], ["Y", "1a", 0.782, 0.032, 0.2505], ["O", "1a", 0.011, 0.3024, 0.4891], ["O", "1a", 0.0134, 0.488, 0.2212], ["O", "1a", 0.0224, 0.0033, 0.2646], ["O", "1a", 0.0449, 0.8022, 0.4822], ["O", "1a", 0.0487, 0.7673, 0.9748], ["O", "1a", 0.055, 0.0452, 0.7913], ["O", "1a", 0.2385, 0.4962, 0.9794], ["O", "1a", 0.2532, 0.2635, 0.2114], ["O", "1a", 0.2717, 0.7927, 0.7793], ["O", "1a", 0.2926, 0.2701, 0.7174], ["O", "1a", 0.3157, 0.8015, 0.2938], ["O", "1a", 0.3243, 0.5628, 0.5211], ["O", "1a", 0.5089, 0.0179, 0.7049], ["O", "1a", 0.5105, 0.2914, 0.5208], ["O", "1a", 0.5167, 0.2577, 0.0189], ["O", "1a", 0.5449, 0.0649, 0.2408], ["O", "1a", 0.5501, 0.5704, 0.2779], ["O", "1a", 0.5549, 0.7594, 0.0105], ["O", "1a", 0.7365, 0.7567, 0.7376], ["O", "1a", 0.7474, 0.5405, 0.9865], ["O", "1a", 0.7709, 0.9916, 0.4775], ["O", "1a", 0.7888, 0.0697, 0.0213], ["O", "1a", 0.8123, 0.5172, 0.5094], ["O", "1a", 0.8236, 0.3031, 0.7574]], "relaxed_in": "r²SCAN", "starting_structure": "a guess, made by putting other elements into another crystal's structure, and relaxing or resizing it with learned potentials", "slab": {"atoms": 120, "thickness_A": 22.7, "surface_cell": {"a": 9.23, "b": 9.25, "gamma": 109.5}}}, "values": {"mean_surface_energy_J_per_m2": 1.31, "ionisation_energy_eV": [4.92, 5.04], "electron_affinity_eV": [0.63, 0.75], "ionisation_energy_hse06_eV": [5.68, 5.8], "electron_affinity_hse06_eV": [0.25, 0.37], "filled_surface_states_above_valence_top_eV": 0.27, "empty_surface_states_below_conduction_bottom_eV": 0.67, "mean_tensile_surface_stress_averaged_over_directions_N_per_m": 0.3, "outer_atoms_move_out_from_slab_middle_A": [{"Gd": -0.13, "O": -0.08}, {"O": -0.07, "Y": -0.22}], "moment_within_spheres_of_topmost_atoms_μB": [{"Gd": 6.77}, {"Gd": 6.82}], "their_moment_within_spheres_in_the_crystal_μB": [{"Gd": 6.85}, {"Gd": 6.85}]}, "ground_state": {"method": "r²SCAN", "program": "dft", "energy_above_hull_meV_per_atom": 1, "magnetic_order": "ferrimagnetic", "kind_of_order_is_decided_in_this_method": false}, "notes_on_the_results": {"notes": ["The lowest of the face's empty states lies only 1.30 eV under the lower of the two vacuum levels. If it's on that side, it may reach well outside the face.", "Another cut of this face gives 1.3 J/m², as the mean of its two sides.", "The remaining notes are on the crystal's structure and ground state.", "The magnetic order is undecided, since the lowest states are too close to rank with confidence.", "The gap depends on the order: in r²SCAN and on the same k-points, another state, with opposed spins and no net moment, has a gap that is 0.05 eV wider."]}, "run_times": {"this_property": ["The learned potential PET-OMat, first guess at the structure, which DFT may not use (40 atoms): 13 s on 4 vCPUs (AMD EPYC).", "The learned potential PET-OMat, screening and relaxations of candidate slabs, 4 runs: from 84 s (at most 96 atoms, 1 face) to 4.8 min (at most 200 atoms, 7 faces) on 16 vCPUs (AMD EPYC), summing to 12 min.", "r²SCAN single point, 23 runs (spin-polarised): from 49 s (40 atoms, 32 k-points) to 11 min (240 atoms, 4 k-points, cell with vacuum) on 16 vCPUs (AMD EPYC), summing to 71 min.", "r²SCAN relaxation in a fixed cell, 9 runs (4 k-points, spin-polarised, cell with vacuum): from 1.8 min (80 atoms, 4 steps) to 7.6 min (160 atoms, 5 steps) on 16 vCPUs (AMD EPYC), summing to 28 min.", "r²SCAN relaxation in a fixed cell (240 atoms, 4 k-points, spin-polarised, cell with vacuum, 5 steps): 8.8 min on 32 vCPUs (AMD EPYC).", "r²SCAN single point with band energies, 7 runs (spin-polarised): from 20 s (40 atoms, 2×2×2 k-mesh, bands at 1 k-point) to 28 min (240 atoms, 4 k-points, bands at 14 k-points, cell with vacuum) on 16 vCPUs (AMD EPYC), summing to 60 min.", "HSE06 single point with band energies (40 atoms, 2×2×2 k-mesh, bands at 1 k-point, spin-polarised): 76 s on 32 vCPUs (AMD EPYC).", "HSE06 single point, 5 runs (spin-polarised, cell with vacuum): from 4.7 min (80 atoms, 4 k-points) to 6.6 min (160 atoms, 1 k-point) on 16 vCPUs (AMD EPYC), summing to 26 min.", "Together these used 58 vCPU-hours.", "These runs were for 5 cuts of its faces together."]}}